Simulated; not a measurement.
{"formula": "Ag2PbZrCl8", "space_group": "P-1", "property": "relaxed structure and formation energy", "method": {"name": "r²SCAN+rVV10", "program": "dft"}, "notes": ["A learned potential took the relaxation's first steps, and DFT finished it. No distortion of lower symmetry was looked for, except any that an order of spins or orbitals brings, so the crystal may be unstable against one.", "The values with spin–orbit coupling rest on a further run, with no atom moved. All the others leave it out. In our tests on four compounds of Pb, formation energies lay 0.12 eV per atom below measured enthalpies on average without the coupling, and 0.03 below with it.", "The hull is built from a list of measured and predicted phases of these elements, in the same method. Most of those were relaxed by a learned potential and then loosely by DFT, which in a few left the potential's cell as it was.", "In our tests the cohesive energies of 22 transition metals missed by 0.4 eV per atom on average, and a compound carries its elements' errors in proportion.", "Without spin–orbit coupling, which lowers free atoms of Tl, Pb, Bi and Po, the cohesive energy is too high.", "A label such as Cl1 counts that element's sites, in the structure's order.", "Our list of phases has no other structure of this formula, so none was compared.", "r²SCAN+rVV10 puts Cu's and Ag's filled d levels too high, so such a compound's gap is typically 1 to 2 eV too narrow, and can close.", "With spin–orbit coupling a gap in r²SCAN+rVV10 is usually too narrow, so it needn't be nearer the real one than the gap without."], "caution": "Some of these results are doubtful; see the notes after them.", "values": {"formation_energy_eV_per_atom": -1.45, "energy_above_hull_meV_per_atom": 45, "cohesive_energy_eV_per_atom": 3.61, "band_gap_eV": 2.25, "gap_is_direct": true, "least_direct_gap_eV": 2.25, "density_g_per_cm3": 4.27, "volume_Å3_per_atom": 25.88, "magnetic_order": "none", "formation_energy_with_spin_orbit_eV_per_atom": -1.423, "band_gap_with_spin_orbit_eV": 2.15, "least_direct_gap_with_spin_orbit_eV": 2.15, "dimensions_of_bonding": 3, "is_polar": false, "nearest_neighbours_Å": {"Zr–Cl": 2.45, "Ag–Cl": 2.51, "Pb–Cl": 2.82}, "neighbours": {"Ag": "4 Cl at 2.51 to 2.74 Å [AgCl₄, with angles of 90 to 142°]", "Pb": "6 Cl (2 at 2.82, 2 at 2.92 and 2 at 2.98 Å) [PbCl₆ octahedron, angles 72 to 108°]", "Zr": "6 Cl (2 at 2.45, 2 at 2.47 and 2 at 2.52 Å) [ZrCl₆ octahedron]", "Cl1": "1 Zr at 2.52 Å, 1 Ag at 2.74 Å and 1 Pb at 2.98 Å", "Cl2": "1 Zr at 2.47 Å and 1 Pb at 2.92 Å (Zr–Cl–Pb 100°)", "Cl3": "1 Zr at 2.45 Å and 1 Ag at 2.52 Å (Zr–Cl–Ag 103°)", "Cl4": "2 Ag at 2.51 and 2.70 Å and 1 Pb at 2.82 Å"}, "shortest_distances_of_other_pairs_Å": {"Ag–Ag": 3.64, "Ag–Zr": 3.9}, "lowest_mixture_of_other_formulas": [{"formula": "Ag2ZrCl6", "space_group": "P2_1/c", "share_of_atoms": 0.75, "formation_energy_eV_per_atom": -1.506, "structure_is_from": "Alexandria"}, {"formula": "PbCl2", "space_group": "Pnma", "share_of_atoms": 0.25, "formation_energy_eV_per_atom": -1.464, "structure_is_from": "the Materials Project"}], "energy_above_that_mixture_meV_per_atom": 45}, "structure": {"cell": {"a": 6.472, "b": 6.311, "c": 8.265, "alpha": 69.72, "beta": 88.46, "gamma": 78.96}, "sites": [["Ag", "2i", 0.4875, 0.2747, 0.2076], ["Pb", "1a", 0, 0, 0], ["Zr", "1b", 0, 0, 0.5], ["Cl", "2i", 0.0623, 0.2837, 0.2104], ["Cl", "2i", 0.1337, 0.2249, 0.6521], ["Cl", "2i", 0.3558, 0.7792, 0.501], ["Cl", "2i", 0.4135, 0.7398, 0.0849]], "relaxed_in": "r²SCAN+rVV10", "before_relaxation": {"source": "a calculated one from the Alexandria database", "space_group": "P-1", "cell": {"a": 6.683, "b": 6.864, "c": 8.375, "alpha": 75.63, "beta": 89.16, "gamma": 79.79}, "sites": [["Ag", "2i", 0.4823, 0.3509, 0.2079], ["Pb", "1a", 0, 0, 0], ["Zr", "1b", 0, 0, 0.5], ["Cl", "2i", 0.1029, 0.233, 0.2381], ["Cl", "2i", 0.1342, 0.198, 0.6731], ["Cl", "2i", 0.3354, 0.7733, 0.5137], ["Cl", "2i", 0.3884, 0.741, 0.0613]]}}, "notes_on_the_results": {"notes": ["The crystal's relaxation moved far from the starting structure.", "Through its 4 Cl, Ag shares an edge with 1 Ag, and corners with 3 Pb and 2 Zr. Through its 6 Cl, Pb shares edges with 2 Zr, and corners with 6 Ag. Through its 6 Cl, Zr shares edges with 2 Pb, and corners with 4 Ag.", "The formation energy is relative to fcc Ag, fcc Pb, ω-Zr (lower in r²SCAN+rVV10 than its usual form) and Cl₂ molecules.", "No moments survive from a start with parallel spins.", "The band gap is direct, at the zone-boundary point k = (0.5, 0, −0.5). The valence bands are as high at a point near k = (−0.22, 0.31, 0.53), to within 0.01 eV. Here k is in the reciprocal axes of the conventional cell."], "on_the_method": {"known_error": "On compounds with a large volume per atom in our tests, it missed measured formation enthalpies by 0.06 eV per atom and volumes by 1.7% on average. Its competing phases and elements may have used any of our builds. Put on one zero, their energies agreed within 0.13 meV per atom in nine of ten, but about one magnetic run in fifty ended in another state."}}, "run_times": {"relaxation_and_ground_state": ["The learned potential PET-MAD, first guess at the structure, which DFT may not use (12 atoms): 16 s on 4 vCPUs (AMD EPYC).", "r²SCAN+rVV10 single point, 2 runs (12 atoms): 4 s (36 k-points, spin-polarised) and 5 s (144 k-points) on 16 vCPUs (AMD EPYC).", "r²SCAN+rVV10 single point (12 atoms, 24 k-points): 12 s on 4 vCPUs (Intel Xeon).", "r²SCAN+rVV10 relaxation, 2 runs (12 atoms): 5 s (40 k-points, 2 steps) and 16 s (36 k-points, 8 steps) on 16 vCPUs.", "r²SCAN+rVV10 single point with band energies, 3 runs (12 atoms, 40 k-points): from 5 s (bands at 81 k-points) to 23 s (bands at 144 k-points) on 16 vCPUs, summing to 37 s.", "r²SCAN+rVV10+SOC single point with band energies, 2 runs (12 atoms, 24 k-points): 21 s (bands at 13 k-points) and 25 s (with a search for the band edges over many further k-points) on 16 vCPUs (Intel Xeon).", "Together these used 32 vCPU-minutes."]}}